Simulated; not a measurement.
{"formula": "BaBi2O4", "space_group": "C2/m", "property": "point defect", "of": {"defect": "Bi on Ba's site"}, "method": {"name": "HSE06 supercell at one k-point, with the atoms held where r²SCAN+rVV10 left them after a search in PBEsol, and corrected for its size", "program": "VASP 6.6.1, with our DFT code for the band gap and the permittivities, and pydefect 0.10.1 for the correction", "known_error": "This sort of defect wasn't checked systematically, but donors' levels deeper than 0.1 eV were 0.3 eV from measured ones on average, and anion vacancies' 0.5 eV."}, "notes": ["Charges from +3 to +1 were calculated, in a supercell of 56 atoms whose images lie 10.7 Å apart. There, at one mean-value k-point, away from Γ, VASP relaxed eleven defect structures with PBEsol, and then, with r²SCAN+rVV10, the best at each charge that the defect held. A relaxation stops, often at its first step in the second functional, once it is predicted to gain under 4 meV more in the first or 8 meV in the second, and that gain is counted. One that runs out of steps may have up to 50 meV left. The size correction (after Kumagai and Oba) uses a static permittivity of 9 to 38 by axis.", "Only the nearest neighbours are listed, so longer bonds may be left out.", "The remaining notes are on the crystal's structure and ground state.", "Without spin–orbit coupling, a wide gap in r²SCAN+rVV10 of an oxide of Bi is typically within about 10% of the measured edge of absorption.", "With spin–orbit coupling a gap in r²SCAN+rVV10 is usually too narrow, so it needn't be nearer the real one than the gap without."], "caution": "Some of these results are doubtful; see the notes after them.", "structure": {"cell": {"a": 19.614, "b": 4.425, "c": 6.076, "beta": 91.65}, "sites": [["Ba", "4i", 0.232, 0, 0.2672], ["Bi", "4i", 0.0993, 0, 0.8142], ["Bi", "4i", 0.4296, 0, 0.736], ["O", "4i", 0.0843, 0, 0.165], ["O", "4i", 0.2022, 0, 0.8403], ["O", "4i", 0.3367, 0, 0.5785], ["O", "4i", 0.4033, 0, 0.0739]], "relaxed_in": "r²SCAN+rVV10", "starting_structure": "a calculated one, made by putting other elements into a structure from the Materials Project or the Crystallography Open Database and relaxing it with the learned potential PET-OMat"}, "values": {"host_band_gap_eV": 3.72, "stable_charges": [3, 1, 0], "further_charges_may_be_stable": true, "transition_levels": [{"charges": "+3/+1", "above_valence_band_eV": 0.36, "below_conduction_band_eV": 3.36}, {"charges": "+1/0", "above_valence_band_eV": null, "below_conduction_band_eV": null}]}, "ground_state": {"method": "r²SCAN+rVV10", "program": "our DFT code", "energy_above_hull_meV_per_atom": 0, "magnetic_order": "none"}, "notes_on_the_results": {"notes": ["VASP then ran HSE06 on three of the defect's structures and on the perfect cell, with the atoms held. Those are the states that were stable in r²SCAN or might become so, and the hybrid hasn't tested any other charge. The valence-band top is the perfect cell's highest level, moved by r²SCAN's step from its k-point to the true top, and the gap of 3.7 eV is HSE06's by our DFT code. These values leave out spin–orbit coupling, which narrows the ground state's gap by 0.16 eV.", "As the Fermi level rises through the gap, the defect's charge goes from +3 to +1, then 0. (+3/+1) lies 0.36 eV above the valence-band top and 3.36 eV below the conduction-band bottom. It takes more than one electron at once, but there the charge +2 lies 0.07 eV higher, so near that a negative U isn't shown. (+1/0) isn't settled: at a charge of 0, its electron might trap itself in so polar a crystal, and no distortion that would trap it was calculated. It isn't known whether the defect can turn negative.", "Counting from the valence-band top, the study from r²SCAN+rVV10's energies, in the same gap, has (+3/+2) at 0.40 eV; (+2/+1) at 0.47 eV; (+1/0) not settled.", "At a charge of +3, it has 6 O at 2.16 to 2.23 Å, where Ba had 7 O at 2.64 to 2.95 Å (of which 1 O is now 3.77 Å away), and lies 0.3 Å off the site, and 2 O atoms have moved 0.8 Å towards the defect's site. At a charge of +1, it has 6 O at 2.23 to 2.65 Å, where Ba had 7 O at 2.64 to 2.95 Å (of which 1 O is now 3.52 Å away).", "In the study in r²SCAN, the last hole at a charge of +3 is bound hardly more deeply, if at all, than one that traps itself in the perfect crystal, which gains 0.50 eV with its self-interaction avoided. So it may belong or pass to the host, and that charge may not be stable. In such a compound of Bi, HSE06's gap may be too wide as well as too narrow, and the levels' depths err with it.", "The remaining notes are on the crystal's structure and ground state.", "The crystal's relaxation moved far from the starting structure."]}, "run_times": {"this_property": ["Our DFT code, r²SCAN single point (14 atoms, 36 k-points): 8 s on 4 vCPUs (AMD EPYC 9R45).", "Our DFT code, r²SCAN single point (14 atoms, 144 k-points): 12 s on 16 vCPUs (AMD EPYC).", "Our DFT code, r²SCAN single point with band energies, 4 runs (14 atoms): from 13 s (100 k-points, bands at 4 k-points) to 29 s (36 k-points, bands at 90 k-points) on 4 vCPUs (Intel Xeon), summing to 86 s.", "Our DFT code, HSE06 single point with band energies (14 atoms, 25 k-points, bands at 6 k-points): 93 s on 16 vCPUs (AMD EPYC).", "Our DFT code, r²SCAN DFPT Γ-point phonons, permittivity and Born charges with their ground state (14 atoms, 36 k-points, further k-points of its own for the field's response): 1.7 min on 4 vCPUs (Intel Xeon 6975P-C).", "pydefect, finite-size charge corrections, 17 runs: 2 to 3 s each on 4 vCPUs (AMD EPYC), summing to 40 s.", "Its runs, timed or not, include those on the perfect crystal, and the semilocal search for the defect's structures."]}}